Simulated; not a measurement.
{"formula": "SnH5C2PO3", "space_group": "Cc", "property": "dielectric response", "method": {"name": "r²SCAN perturbation theory for the field, and r²SCAN+rVV10 finite displacements for the vibrations, at 0 K", "program": "dft"}, "notes": ["Harmonic stretches of bonds to H lie several per cent above the real ones.", "Any group that turns in the real crystal, and would add to the static permittivity, is held here in one orientation.", "The indices and the reflectance, at normal incidence, hold well below the gap and above the vibrations, and the polarisability is by Clausius and Mossotti's relation. A single permittivity is a mean over directions, and the single index and the reflectance follow from the mean electronic permittivity. The principal indices are listed lowest first, and the birefringence is their spread.", "Tensors have x along a and y in the plane of a and b, and a Born tensor is that of the atom at its site's listed position, with a row for each direction of the field. An element's sites are numbered in the structure's order.", "The listed frequencies are harmonic, at Γ and transverse, with each degenerate set given once. Stability away from Γ wasn't calculated.", "The static permittivity is for a cell that keeps its shape, so it leaves out any part from a piezoelectric strain.", "The values leave out spin–orbit coupling.", "The remaining notes are on the crystal's structure and ground state.", "The gap in r²SCAN+rVV10 is typically 20 to 30% too narrow, by our tests."], "values": {"static_permittivity": 5.76, "electronic_permittivity": 2.96, "ionic_permittivity": 2.79, "refractive_index": 1.72, "principal_refractive_indices": [1.69, 1.726, 1.746], "birefringence": 0.056, "reflectance_below_the_gap": 0.07, "electronic_polarisability_Å3_per_formula_unit": 12.5, "static_permittivity_tensor": [[6.82, 0, -0.63], [0, 4.11, 0], [-0.63, 0, 6.34]], "electronic_permittivity_tensor": [[3.0, 0, 0.03], [0, 2.86, 0], [0.03, 0, 3.03]], "born_charges_e": [{"site": "Sn", "mean": 2.72, "tensor": [[2.9, 0.09, -0.19], [0.01, 2.15, -0.18], [-0.26, -0.4, 3.09]]}, {"site": "H1", "mean": 0.01, "tensor": [[0.01, -0.05, 0.05], [-0.13, 0.04, 0.16], [0.1, 0.1, -0.03]]}, {"site": "H2", "mean": 0.01, "tensor": [[0.06, 0.07, 0.06], [0, -0.03, 0.07], [0.06, 0.01, 0.01]]}, {"site": "H3", "mean": 0.0, "tensor": [[0.06, 0.08, 0], [0.1, -0.06, -0.1], [0.01, -0.05, 0.01]]}, {"site": "H4", "mean": 0.02, "tensor": [[-0.07, 0.1, -0.12], [-0.01, 0.1, 0], [-0.1, 0.08, 0.02]]}, {"site": "H5", "mean": 0.03, "tensor": [[0, 0.01, -0.09], [0.02, 0.07, 0.02], [-0.1, 0, 0.02]]}, {"site": "C1", "mean": -0.38, "tensor": [[-0.32, 0.08, 0.03], [0.1, -0.38, -0.08], [0.06, -0.07, -0.44]]}, {"site": "C2", "mean": 0.01, "tensor": [[0.01, -0.01, 0.07], [0.04, 0.01, -0.19], [-0.04, -0.01, 0.02]]}, {"site": "P", "mean": 3.34, "tensor": [[3.97, -0.53, 0.39], [0.22, 2.58, 0.14], [0.53, 0.25, 3.46]]}, {"site": "O1", "mean": -1.95, "tensor": [[-2.38, -0.69, -0.96], [-0.35, -1.25, 0.1], [-0.78, 0.22, -2.22]]}, {"site": "O2", "mean": -1.89, "tensor": [[-1.82, -1.01, -0.42], [-1.0, -2.13, -0.37], [-0.6, -0.63, -1.72]]}, {"site": "O3", "mean": -1.91, "tensor": [[-2.42, 0.22, 1.17], [-0.05, -1.09, 0.11], [1.09, -0.15, -2.21]]}], "infrared_active_frequencies_cm-1": [60, 70, 85, 90, 93, 107, 122, 122, 126, 154, 155, 164, 173, 195, 213, 231, 247, 254, 255, 285, 286, 348, 360, 411, 427, 476, 493, 494, 497, 558, 563, 729, 736, 753, 755, 957, 961, 984, 986, 1000, 1003, 1022, 1024, 1044, 1057, 1061, 1089, 1260, 1269, 1283, 1288, 1394, 1396, 1434, 1435, 1484, 1485, 1505, 1509, 3009, 3009, 3018, 3019, 3063, 3063, 3089, 3092, 3101, 3101], "permittivity_that_each_adds": [0.11, 0.24, 0.0, 0.36, 0.01, 0.0, 0.04, 0.15, 0.0, 0.01, 0.37, 0.0, 0.29, 0.16, 0.07, 0.12, 0.0, 0.11, 0.01, 0.0, 0.01, 0.05, 0.01, 0.07, 0.0, 0.06, 0.01, 0.04, 0.04, 0.02, 0.02, 0.01, 0.01, 0.0, 0.0, 0.02, 0.1, 0.02, 0.0, 0.06, 0.01, 0.05, 0.0, 0.07, 0.0, 0.0, 0.03, 0.0, 0.0, 0.0, 0.0, 0.0, 0.0, 0.0, 0.0, 0.0, 0.0, 0.0, 0.0, 0.0, 0.0, 0.0, 0.0, 0.0, 0.0, 0.0, 0.0, 0.0, 0.0], "other_optical_frequencies_cm-1": [], "highest_polar_longitudinal_frequency_cm-1": 3101}, "structure": {"cell": {"a": 4.597, "b": 18.291, "c": 6.396, "beta": 99.19}, "sites": [["Sn", "4a", 0, 0.0707, 0], ["H", "4a", 0.0702, 0.2632, 0.188], ["H", "4a", 0.1562, 0.3739, 0.8399], ["H", "4a", 0.2418, 0.2433, 0.9662], ["H", "4a", 0.3222, 0.1696, 0.366], ["H", "4a", 0.411, 0.3044, 0.1615], ["C", "4a", 0.0313, 0.3497, 0.9548], ["C", "4a", 0.1988, 0.2866, 0.0749], ["P", "4a", 0.4401, 0.0774, 0.621], ["O", "4a", 0.2245, 0.4647, 0.2136], ["O", "4a", 0.231, 0.0273, 0.4747], ["O", "4a", 0.3017, 0.1122, 0.7995]], "relaxed_in": "r²SCAN+rVV10", "starting_structure": "a measured one from the Crystallography Open Database"}, "ground_state": {"method": "r²SCAN+rVV10", "program": "dft", "energy_above_hull_meV_per_atom": 17, "magnetic_order": "none"}, "notes_on_the_results": {"notes": ["Light that passes straight through the layers has indices of 1.727 and 1.746, which differ by 0.020.", "For a field straight across the layers the static permittivity is 4.11. Of the 2.79 that the ions add to the mean permittivity, 0.37 comes from the vibration at 155 cm⁻¹ (kinetic energy 47% O, 18% H and 17% C), 0.36 from that at 90 cm⁻¹ (31% C, 27% Sn, 25% H and 17% O) and 0.29 from that at 173 cm⁻¹ (61% O, 14% P and 13% Sn). The lowest vibration that adds 0.1 or more is at 60 cm⁻¹ (51% Sn, 20% O and 14% C), and adds 0.11. The polar vibrations' mean frequency, weighted by what each adds and taken over inverse squares, is 125 cm⁻¹.", "The lowest optical vibration's kinetic energy is 51% Sn, 20% O and 14% C, and the highest one's 91% H."], "on_the_method": {"known_error": "In our tests against measurements, in r²SCAN, electronic permittivities of main-group and closed-shell compounds were typically 4% too high (65 crystals), and static ones under 20 were 4% off (85, mostly measured at room temperature), but no tested crystal was molecular or hydrogen-bonded."}}, "run_times": {"this_property": ["r²SCAN+rVV10 finite-difference Γ-point phonons with their ground state (24 atoms, 40 k-points): 3.5 min on 16 vCPUs (AMD EPYC).", "r²SCAN DFPT permittivity and Born charges with their ground state (24 atoms, 40 k-points, further k-points of its own for the field's response): 10 s on 16 vCPUs (AMD EPYC).", "Together these used 58 vCPU-minutes."]}}